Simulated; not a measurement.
{"formula": "Ba3CeSe7", "space_group": "Imm2", "property": "effective masses", "method": {"name": "r²SCAN+rVV10 without spin–orbit coupling or phonons, as the bare bands' conductivity masses, averaged over each edge's carriers at 300 K", "program": "The DFT code and BoltzTraP2 26.3.1"}, "notes": ["A carrier's mass is the harmonic mean over directions.", "The distance to the next band is the least at one k-point, among the states within 0.1 eV of the edge.", "A density-of-states mass gives the effective density of states at 300 K, and can lie under the conductivity mass where a band isn't parabolic.", "Values are capped at 50 mₑ. A heavier mass is only rough, and the interpolation's noise can make it far too light.", "Coordinates of k are in the reciprocal axes of the conventional cell.", "The remaining notes are on the crystal's structure and ground state.", "r²SCAN leaves the 4f electron of trivalent Ce at the Fermi level, which can make an insulator a metal. A partly filled 4f shell has several states in r²SCAN, and a calculation can end in one that is up to 0.1 eV per atom above the lowest."], "caution": "Some of these results are doubtful; see the notes after them.", "structure": {"cell": {"a": 5.784, "b": 12.408, "c": 9.49}, "sites": [["Ba", "2a", 0, 0, 0], ["Ba", "4d", 0, 0.2596, 0.2907], ["Ce", "2b", 0, 0.5, 0.9086], ["Se", "2a", 0, 0, 0.3543], ["Se", "4c", 0.295, 0, 0.6972], ["Se", "4d", 0, 0.2683, 0.9463], ["Se", "4d", 0, 0.4044, 0.6146]], "relaxed_in": "r²SCAN+rVV10", "starting_structure": "a calculated one, made by putting other elements into a structure from the Materials Project or the Crystallography Open Database and relaxing it with the learned potential PET-OMat"}, "values": {"electron_mass_mₑ": 32, "electron_masses_by_direction_mₑ": {"along a": 12, "along c": "over 50", "along b": "over 50"}, "electron_density_of_states_mass_mₑ": 26, "effective_density_of_conduction_states_at_300_K_per_cm3": 3.2e+21, "conduction_bottom_at": "zone-boundary point k = (0.5, 0.5, 0.5)", "distance_to_the_next_conduction_band_eV": 0.0, "hole_mass_mₑ": 2.2, "hole_masses_by_direction_mₑ": {"along b": 1.4, "along a": 1.8, "along c": 18}, "hole_density_of_states_mass_mₑ": 6.0, "effective_density_of_valence_states_at_300_K_per_cm3": 3.7e+20, "valence_top_at": "near k = (0.53, 0, 0)", "distance_to_the_next_valence_band_eV": 0.02}, "ground_state": {"method": "r²SCAN+rVV10", "program": "dft", "energy_above_hull_meV_per_atom": 0, "magnetic_order": "none"}, "notes_on_the_results": {"notes": ["The conduction band comes within 0.02 eV of its bottom at the zone-boundary point k = (0.5, 0, 0.5) too.", "Electrons, whose edge lies at the zone-boundary point k = (0.5, 0.5, 0.5): 12.1 mₑ along a, 120 along c and 470 along b, with a harmonic mean of 32.3. Their band comes within 0.02 eV of that edge at the zone-boundary point k = (0.5, 0, 0.5), where the gap counts as direct. Their density-of-states mass, with all bands and valleys, is 25.6 mₑ. At the edge's own wavevector, the next band lies 0.06 eV higher. Among the states within 0.1 eV of the edge, that vertical distance falls to zero.", "The valence band comes within 0.02 eV of its top at the zone-boundary point k = (0.5, 0, 0.5) too.", "HSE06 puts the conduction bottom near k = (0.2, 0.5, 0.5), so the electrons' masses may differ from these.", "HSE06 puts the valence top at zone-boundary point k = (0.5, 0, 0.5), so the holes' masses may differ from these.", "The conduction band may be cerium's 4f, which r²SCAN misplaces.", "The remaining notes are on the crystal's structure and ground state.", "At its size, the gap in r²SCAN+rVV10 is typically 20 to 40% too narrow, by our tests, and can be under half the real one.", "Its Ce comes out tetravalent, with no moment, which is doubtful in a compound without N, O, F or Cl: in our tests Ce was trivalent in all 30 such compounds that had a gap and a measured structure, though most of their formulas ask for that. So the real crystal, if it exists, may have moments on Ce, and then a narrower gap or none, whatever the method's usual error."], "on_the_method": {"known_error": "We have no test on bands as narrow as its electrons', whose masses depend strongly on the functional, and whose real carriers often hop as small polarons."}}, "run_times": {"this_property": ["r²SCAN+rVV10 single point with band energies, 5 runs (11 atoms, 32 k-points): from 12 s (bands at 38 k-points) to 41 s (bands at 320 k-points) on 16 vCPUs, summing to 2.4 min.", "r²SCAN+rVV10 single point with band energies (11 atoms, 32 k-points, bands at 1 k-point): 12 s on 4 vCPUs (AMD EPYC).", "BoltzTraP2, band interpolation and Boltzmann transport (11 atoms, 13 bands, 499 irreducible k-points): 7 s on 4 vCPUs (Intel Xeon).", "Together these used 39 vCPU-minutes."]}}